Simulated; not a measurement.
{"formula": "Li5Si2As4", "space_group": "C2/m", "property": "orbital make-up of the electronic states", "method": {"name": "r²SCAN, with Löwdin's projections of the states", "program": "our DFT code", "known_error": "In our tests on 61 crystals, our DFT code and VASP agreed within 0.05 eV on a centre and 1 point on a share nine times in ten, but another choice of orbitals often changes a share by 10 to 60% of itself, and typically moves a centre by 0.1 eV, or by 0.3 for an early metal's d and 0.7 for a metal's p."}, "notes": ["Our DFT code projects the states on free atoms' orbitals, made orthogonal by Löwdin's method, and our own script averages over energy, so counts and shares are approximate.", "A shell's centre is the mean energy of the middle 80% of its filled states, over all its element's atoms, and its marks are the means around their 10% and 90% points. Its count includes its share of the bonds, so a formally empty shell has one too.", "Energies are from the Fermi level, and states are counted down to −17 eV. A shell may have gaps between its marks, so its centre is a mean and needn't be a level. Weight in a distant band can pull a mark far out, and the centre too.", "Densities of states are of both spins, and are converged to about 5%, except beside narrow peaks and in dips. Those at the Fermi level are averaged over about 0.1 eV, so beside a steep edge they take in its tail.", "The rest of the states lies in shells that aren't named, such as most elements' outer s, or in no orbital, as between the atoms. Most metals' empty p shells aren't projected on, so their neighbours' counts and shares take in part of that weight."], "values": {"filled_shells": {"Si 3p": {"electrons_per_atom": 2.6, "centre_eV": null, "lower_mark_eV": null, "upper_mark_eV": -1.8}, "As 4s": {"electrons_per_atom": 1.6, "centre_eV": -10.62, "lower_mark_eV": -12.5, "upper_mark_eV": -5.6}, "As 4p": {"electrons_per_atom": 4.2, "centre_eV": -2.5, "lower_mark_eV": -5.3, "upper_mark_eV": -0.9}}, "states_at_the_fermi_level_per_eV_per_atom": 0.066, "mean_states_per_eV_per_atom_in_ranges_from_the_fermi_level": {"−1.5 to 0 eV": 0.33, "−0.3 to 0 eV": 0.071, "0 to 0.3 eV": 0.071, "0 to 1.5 eV": 0.071}, "shares_at_the_fermi_level_percent": {"As 4p": 90, "As 4s": 2, "Si 3p": 2, "the rest": 6}, "states_at_the_fermi_level_per_eV_per_atom_of_its_element": {"Si 3p": 0.006, "As 4s": 0.004, "As 4p": 0.16}}, "structure": {"cell": {"a": 14.728, "b": 3.579, "c": 8.285, "beta": 110.59}, "sites": [["Li", "2a", 0, 0, 0], ["Li", "4i", 0.3016, 0, 0.8655], ["Li", "4i", 0.3162, 0, 0.4606], ["Si", "4i", 0.0163, 0, 0.6515], ["As", "4i", 0.1303, 0, 0.2974], ["As", "4i", 0.3822, 0, 0.207]], "relaxed_in": "r²SCAN", "starting_structure": "a calculated one from the Alexandria database"}, "ground_state": {"method": "r²SCAN", "program": "our DFT code", "energy_above_hull_meV_per_atom": 47, "magnetic_order": "none"}, "notes_on_the_results": {"notes": ["Part of Si 3p lies far down, among the s bands, which pull its lower mark down to −11.1 eV, and can pull its centre too, which comes out at −4.89 eV, so neither is given as a value.", "Within 1.5 eV of the Fermi level the density of states, per eV and atom and averaged over about 0.1 eV, is highest (0.62) at −0.95 eV. Unaveraged, it is under 0.002, as in a gap or a very light band, from about +1.12 to +1.32 eV."]}, "run_times": {"this_property": ["Our DFT code, r²SCAN single point with density of states (11 atoms, 500 k-points, 3,249-point k-mesh for the density of states): 81 s on 16 vCPUs (Intel Xeon)."]}}